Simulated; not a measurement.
{"material": "amorphous SiO₂/largely crystalline HfO₂ with an oxide layer of C, at 10.9×10¹⁴ cations/cm²", "family": "thinner and thicker dipole layers between amorphous silica and largely crystalline hafnia", "design": {"dopant": "C", "codopant": null, "share": 50, "cations": 12}, "added_cations_1e14_per_cm2": {"C": 10.88}, "method": "Learned potentials made this structure. NEP89 quenched the two films, and PET-MAD relaxed them, and then, with every mass set to 25 u, melted the middle of the stack at 5000 K, held it at 3200 K for 4.5 ps, cooled it to 1400 K in 9 ps and then to 100 K, and relaxed it. r²SCAN at 500 eV (PAW, Γ point, dipole correction) then relaxed it for up to 12 steps, towards 0.12 eV/Å. Atoms tagged 0 stayed where the potentials put them, and those tagged 2 moved as one body. The undoped stacks' and crystalline oxides' values were calculated beforehand in the DFT code, with the same PAW files. A threshold shift is the vacuum step of a blank, which is the same stack with a layer of HfO₂, less this stack's. In trials with C alone, at eight cations a cell, no chain of bonds joined the silica to the hafnia in 12 of 16 cells. The shift of such a cell is that of two separate faces with the oxide between them, and not of a bonded gate stack. About half of the carbon was free CO₂. The blank's layer has as many cations as this one. What HSE06 adds to the blank is taken from a blank with eight. No cell was tested for whether bonds still join the silica to the hafnia.", "check_against_measurements": "At this dose the method failed its check. With La, Al and Y, mean shifts from the blank were 0.37 V off, where predicting no shift gives 0.29, though the three came out in the measured order. From the stack with no layer, which wasn't the check's zero, they were 0.20 V off. The measured values were interpolated or scaled from other doses, and the other elements and quantities are unchecked at this one. No measured shift was compared for C.", "limits": "There is no silicon channel, gate metal or fixed charge, and the layer was put at the interface by hand. The potentials have no explicit long-range electrostatics. PET-MAD's energies favour large dipoles more than r²SCAN's do, so it probably exaggerates differences between layers. The slab's free faces can set its gap. The melt's height is fixed by an assumed volume for each oxide, which the added thickness mostly repeats.", "note": "This is one small glass. Its step scatters from glass to glass by 0.6 to 1.2 V, depending on the layer, so only the mean of many is a prediction. A state's shares are as the DFT code divides it among the atoms, and another division would give other shares.", "zero_of_the_shifts": "The blank only adds HfO₂ to HfO₂, which should shift nothing, yet its vacuum step lies 0.41 ± 0.05 V from that of the stack with no layer, for an unknown cause. So the zero of these shifts is unsure by about that much, and those from the blank were mostly more negative than the measured ones.", "r2SCAN": {"vacuum_step_hafnia_less_silica_eV": 0.972, "slab_gap_eV": 3.377, "highest_filled_state_shares": {"O": 0.96, "Si": 0.0, "Hf": 0.04, "C": 0.0}, "lowest_empty_state_shares": {"O": 0.71, "Si": 0.25, "Hf": 0.0, "C": 0.03}, "threshold_shift_V": -2.658, "largest_force_left_eV_per_angstrom": 1.462, "dopants": {"C": {"effective_coordination_number": 2.0, "oxygen_bond_angstrom": 1.163, "share_of_its_oxygens_on_Si": 0.0, "share_of_its_oxygens_on_Hf": 0.17}}, "Si_O_Si_bridges": 48, "oxygens_on_one_Si": 0, "O_O_bonds": 0}, "structure_from_the_learned_potentials": {"cell_angstrom": [10.5, 10.5, 32.0], "elements": "O O O O O Si O Si O O O O Si O Si O Si O Si O O O O Si O Si Si Si O Si O O O Si O Si Si O Si Si O O Si O O Si O Si O O O O O O O Si Si O O O O Si O O O O O O Si O O Si O Hf O O O O Hf Hf O O Hf O O Hf O O Hf O Hf O O O O O Hf O Hf O O O O O O O Hf O O O Hf Hf Hf O O Hf O Hf Hf O O O Hf Hf Hf O O O O O O Hf Hf Hf O O Hf O O O O O O Hf C O C C O O C O O C O O O C O C O O C O O O O O C O C C O O O O C O O O", "tags": "000101110101011001100000000101101110000000101101110011000101111110111101122221211211221121212222121122221221211221121212221111222112111211111212111111111111111111111111111111111111", "positions_angstrom": [[1.98, 3.914, 7.809], [7.871, 2.614, 7.927], [5.545, 5.747, 6.431], [4.796, 7.82, 9.959], [4.013, 0.08, 5.851], [1.225, 1.527, 11.716], [3.634, 2.797, 10.326], [0.628, 4.648, 11.572], [9.98, 6.447, 5.049], [8.52, 2.537, 12.533], [4.756, 4.007, 8.198], [5.369, 1.075, 11.226], [0.583, 4.335, 8.538], [6.736, 9.56, 10.01], [3.996, 8.639, 11.108], [0.914, 9.46, 8.788], [7.845, 2.907, 6.312], [0.856, 3.081, 11.807], [2.063, 10.468, 9.359], [8.814, 4.104, 5.791], [8.344, 1.584, 5.476], [6.611, 7.559, 8.108], [1.002, 4.284, 5.395], [5.262, 9.753, 6.467], [1.362, 9.98, 6.274], [8.335, 0.04, 5.999], [10.143, 5.045, 5.889], [8.869, 1.118, 11.826], [5.351, 8.254, 5.843], [5.549, 4.434, 12.212], [10.4, 0.739, 12.306], [2.798, 0.661, 8.102], [9.669, 4.989, 12.199], [6.281, 10.249, 11.422], [2.756, 1.354, 12.318], [9.176, 7.733, 5.687], [5.084, 4.227, 6.629], [10.095, 8.07, 6.984], [2.203, 3.553, 6.221], [0.196, 9.522, 7.34], [6.27, 3.27, 6.061], [4.989, 9.603, 8.054], [4.124, 2.015, 11.676], [9.394, 0.018, 7.254], [8.78, 1.32, 10.197], [4.326, 4.151, 9.727], [2.123, 1.965, 5.916], [3.195, 5.997, 11.72], [7.674, 0.059, 12.211], [1.762, 7.052, 19.259], [6.756, 10.362, 6.338], [8.835, 9.25, 5.07], [3.022, 7.599, 11.831], [5.162, 9.243, 12.095], [10.26, 2.956, 8.711], [2.582, 0.539, 6.503], [6.294, 7.138, 6.56], [3.101, 9.762, 10.372], [7.734, 7.048, 5.88], [4.516, 5.624, 12.604], [8.318, 3.858, 10.289], [8.382, 4.031, 11.914], [7.083, 4.678, 12.665], [3.386, 5.406, 10.2], [1.298, 1.102, 10.175], [10.331, 5.324, 7.492], [5.678, 4.345, 10.596], [0.694, 5.027, 9.991], [8.772, 2.662, 9.272], [4.817, 3.062, 12.725], [3.7, 4.014, 5.813], [5.837, 8.627, 9.029], [7.102, 5.194, 21.264], [1.837, 7.349, 25.423], [5.335, 0.666, 26.951], [0.087, 0.98, 25.125], [5.334, 3.474, 26.889], [1.827, 7.595, 23.251], [8.838, 2.099, 25.418], [5.347, 1.09, 21.648], [2.423, 7.731, 16.213], [1.835, 0.667, 26.946], [3.586, 3.771, 22.761], [5.334, 10.129, 23.065], [5.338, 8.727, 26.897], [5.338, 7.35, 25.428], [8.917, 7.17, 9.831], [3.559, 10.435, 21.265], [3.588, 10.015, 26.522], [3.135, 3.416, 15.371], [0.089, 10.017, 26.521], [7.124, 7.642, 21.31], [3.586, 0.981, 25.131], [8.837, 5.914, 26.948], [5.332, 5.913, 26.951], [7.091, 8.758, 24.946], [1.835, 1.091, 21.712], [0.087, 6.233, 25.129], [8.845, 1.09, 21.61], [5.361, 7.596, 23.264], [1.835, 5.913, 26.944], [3.586, 6.234, 25.128], [1.833, 3.474, 26.884], [7.086, 6.234, 25.136], [1.839, 4.878, 23.033], [3.58, 3.503, 24.934], [0.084, 4.763, 26.513], [1.841, 10.131, 23.119], [0.086, 8.754, 24.943], [0.729, 4.717, 18.202], [0.087, 3.766, 22.768], [3.583, 4.763, 26.515], [5.336, 2.099, 25.422], [8.834, 2.341, 23.237], [3.606, 7.643, 21.351], [7.088, 10.016, 26.527], [8.876, 0.996, 19.225], [1.836, 2.098, 25.415], [7.089, 9.013, 22.784], [1.84, 8.725, 26.892], [8.835, 3.475, 26.887], [0.082, 3.504, 24.93], [1.843, 6.359, 21.623], [5.334, 6.351, 21.636], [0.087, 9.017, 22.795], [7.106, 8.022, 18.167], [7.085, 3.508, 24.936], [7.087, 0.984, 25.137], [8.838, 8.726, 26.9], [9.987, 8.505, 11.395], [8.843, 10.132, 23.04], [7.085, 4.764, 26.52], [7.083, 3.753, 22.772], [3.589, 9.014, 22.796], [8.825, 7.606, 23.301], [8.842, 0.668, 26.948], [8.834, 6.342, 21.718], [5.334, 4.875, 23.045], [3.588, 5.198, 21.24], [0.118, 2.386, 21.307], [1.835, 2.359, 23.282], [3.595, 8.757, 24.941], [5.338, 2.348, 23.255], [8.838, 7.353, 25.428], [10.274, 8.926, 14.889], [9.783, 7.941, 14.525], [6.291, 7.388, 18.669], [2.188, 4.079, 15.272], [1.819, 5.418, 12.335], [6.296, 3.466, 18.148], [0.786, 7.454, 18.757], [0.064, 5.208, 21.265], [5.187, 1.002, 19.179], [7.413, 5.064, 15.602], [7.078, 10.432, 21.268], [0.196, 2.603, 17.42], [3.072, 1.041, 18.235], [7.349, 3.755, 18.536], [3.654, 0.18, 14.979], [0.446, 3.663, 17.816], [0.129, 10.432, 21.27], [7.076, 2.388, 21.293], [8.624, 0.657, 18.139], [5.859, 0.802, 15.341], [6.441, 5.697, 15.58], [0.03, 7.646, 21.334], [8.361, 0.346, 17.066], [8.833, 4.871, 23.103], [3.552, 7.982, 16.276], [8.416, 4.049, 18.881], [4.121, 1.027, 18.704], [9.455, 7.837, 10.611], [3.565, 2.38, 21.303], [1.234, 4.734, 15.203], [4.682, 8.225, 16.371], [5.47, 6.724, 19.173], [4.756, 0.496, 15.149], [0.259, 9.909, 15.27], [10.328, 7.849, 18.258], [8.378, 4.426, 15.67]]}, "structure_after_r2SCAN": {"cell_angstrom": [10.5, 10.5, 32.0], "elements": "O O O O O Si O Si O O O O Si O Si O Si O Si O O O O Si O Si Si Si O Si O O O Si O Si Si O Si Si O O Si O O Si O Si O O O O O O O Si Si O O O O Si O O O O O O Si O O Si O Hf O O O O Hf Hf O O Hf O O Hf O O Hf O Hf O O O O O Hf O Hf O O O O O O O Hf O O O Hf Hf Hf O O Hf O Hf Hf O O O Hf Hf Hf O O O O O O Hf Hf Hf O O Hf O O O O O O Hf C O C C O O C O O C O O O C O C O O C O O O O O C O C C O O O O C O O O", "tags": "000101110101011001100000000101101110000000101101110011000101111110111101122221211211221121212222121122221221211221121212221111222112111211111212111111111111111111111111111111111111", "positions_angstrom": [[1.98, 3.914, 7.809], [7.871, 2.614, 7.927], [5.545, 5.747, 6.431], [4.795, 7.802, 9.944], [4.013, 0.08, 5.851], [1.239, 1.514, 11.72], [3.665, 2.77, 10.328], [0.645, 4.634, 11.57], [9.98, 6.447, 5.049], [8.523, 2.515, 12.529], [4.756, 4.007, 8.198], [5.395, 1.075, 11.278], [0.583, 4.335, 8.538], [6.72, 9.571, 10.001], [3.997, 8.618, 11.097], [0.914, 9.46, 8.788], [7.845, 2.907, 6.312], [0.861, 3.063, 11.758], [2.072, 10.457, 9.357], [8.814, 4.104, 5.791], [8.344, 1.584, 5.476], [6.611, 7.559, 8.108], [1.002, 4.284, 5.395], [5.262, 9.753, 6.467], [1.362, 9.98, 6.274], [8.335, 0.04, 5.999], [10.143, 5.045, 5.889], [8.884, 1.101, 11.822], [5.351, 8.254, 5.843], [5.562, 4.445, 12.216], [10.414, 0.719, 12.292], [2.798, 0.661, 8.102], [9.687, 4.962, 12.208], [6.292, 10.234, 11.431], [2.77, 1.354, 12.343], [9.176, 7.733, 5.687], [5.084, 4.227, 6.629], [10.095, 8.07, 6.984], [2.203, 3.553, 6.221], [0.196, 9.522, 7.34], [6.27, 3.27, 6.061], [4.989, 9.603, 8.054], [4.141, 2.015, 11.698], [9.394, 0.018, 7.254], [8.789, 1.313, 10.192], [4.334, 4.137, 9.731], [2.123, 1.965, 5.916], [3.2, 5.986, 11.726], [7.705, 0.02, 12.192], [1.465, 6.201, 19.176], [6.756, 10.362, 6.338], [8.835, 9.25, 5.07], [3.017, 7.585, 11.813], [5.17, 9.215, 12.075], [10.26, 2.956, 8.711], [2.582, 0.539, 6.503], [6.294, 7.138, 6.56], [3.115, 9.752, 10.364], [7.734, 7.048, 5.88], [4.54, 5.645, 12.592], [8.321, 3.847, 10.295], [8.396, 4.013, 11.922], [7.097, 4.664, 12.663], [3.388, 5.383, 10.207], [1.324, 1.092, 10.181], [10.331, 5.324, 7.492], [5.685, 4.337, 10.6], [0.691, 5.034, 9.989], [8.774, 2.658, 9.273], [4.804, 3.089, 12.737], [3.7, 4.014, 5.813], [5.835, 8.624, 9.028], [6.854, 4.702, 21.193], [1.594, 6.877, 25.362], [5.091, 0.194, 26.89], [-0.157, 0.507, 25.064], [5.09, 3.001, 26.828], [1.58, 7.13, 23.191], [8.594, 1.627, 25.357], [5.104, 0.605, 21.616], [2.001, 6.559, 16.115], [1.591, 0.194, 26.885], [3.344, 3.28, 22.711], [5.089, 9.657, 23.005], [5.095, 8.254, 26.836], [5.095, 6.878, 25.367], [8.682, 7.19, 10.248], [3.324, 9.948, 21.191], [3.344, 9.542, 26.462], [3.467, 2.1, 15.563], [-0.155, 9.544, 26.46], [6.876, 7.157, 21.243], [3.343, 0.508, 25.07], [8.594, 5.441, 26.887], [5.089, 5.44, 26.89], [6.848, 8.286, 24.885], [1.584, 0.601, 21.651], [-0.157, 5.76, 25.068], [8.601, 0.606, 21.581], [5.113, 7.128, 23.193], [1.592, 5.44, 26.883], [3.343, 5.761, 25.067], [1.59, 3.001, 26.823], [6.843, 5.762, 25.075], [1.595, 4.399, 22.994], [3.337, 3.03, 24.873], [-0.159, 4.29, 26.452], [1.593, 9.658, 23.039], [-0.157, 8.281, 24.882], [0.831, 3.654, 17.924], [-0.156, 3.278, 22.712], [3.34, 4.291, 26.454], [5.092, 1.626, 25.361], [8.592, 1.872, 23.175], [3.348, 7.153, 21.284], [6.845, 9.544, 26.466], [8.528, 0.545, 19.136], [1.592, 1.626, 25.354], [6.843, 8.532, 22.724], [1.597, 8.252, 26.831], [8.592, 3.002, 26.826], [-0.162, 3.032, 24.869], [1.608, 5.86, 21.596], [5.082, 5.857, 21.605], [-0.157, 8.529, 22.724], [6.805, 7.615, 18.218], [6.842, 3.035, 24.875], [6.844, 0.511, 25.076], [8.595, 8.253, 26.839], [10.237, 8.137, 11.714], [8.595, 9.657, 22.984], [6.842, 4.291, 26.459], [6.843, 3.274, 22.72], [3.342, 8.533, 22.732], [8.589, 7.132, 23.221], [8.598, 0.195, 26.887], [8.595, 5.854, 21.661], [5.095, 4.4, 23.0], [3.348, 4.701, 21.196], [-0.136, 1.895, 21.244], [1.591, 1.881, 23.206], [3.352, 8.284, 24.88], [5.096, 1.876, 23.19], [8.595, 6.88, 25.368], [9.618, 7.939, 15.18], [8.944, 7.027, 14.91], [6.016, 6.948, 18.724], [2.518, 2.65, 15.19], [1.832, 5.396, 12.342], [6.111, 3.34, 18.488], [0.407, 6.404, 18.718], [-0.172, 4.711, 21.204], [4.87, 0.684, 19.102], [7.19, 4.699, 15.637], [6.83, 9.944, 21.198], [-0.216, 1.715, 17.175], [2.67, 0.882, 18.4], [7.234, 3.484, 18.753], [3.184, -0.999, 14.603], [0.294, 2.688, 17.561], [-0.131, 9.942, 21.197], [6.84, 1.905, 21.238], [8.175, 0.096, 18.12], [5.312, -0.07, 14.736], [6.203, 5.309, 15.586], [-0.197, 7.155, 21.252], [7.832, -0.324, 17.101], [8.59, 4.402, 23.033], [3.03, 7.054, 16.389], [8.379, 3.629, 18.922], [3.752, 0.798, 18.785], [9.46, 7.664, 10.98], [3.327, 1.894, 21.244], [1.567, 3.2, 14.834], [4.058, 7.55, 16.666], [5.191, 6.245, 19.166], [4.25, -0.541, 14.672], [-0.209, 8.85, 15.445], [9.878, 6.596, 18.221], [8.169, 4.08, 15.704]]}, "run_times": ["melt and quench of 2 cells with the learned potential PET-MAD, 64 runs (180 atoms): 2,877 to 6,051 s each on 4 vCPUs (AMD EPYC, Intel Xeon).", "r²SCAN relaxation, 117 runs (180 atoms): 285 to 1,718 s each on 16 vCPUs (AMD EPYC, Intel Xeon).", "HSE06 single point, 3 runs (180 atoms): 545 to 676 s each on 16 vCPUs (AMD EPYC).", "r²SCAN relaxation, 4 runs (180 atoms): 902 to 1,943 s each on 16 vCPUs (AMD EPYC, Intel Xeon)."]}